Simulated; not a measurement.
{"formula": "In2SnBr6", "space_group": "R3", "property": "refractive index and optical absorption", "method": {"name": "r²SCAN+rVV10 by independent particles, moved to HSE06's gap, without excitons, local fields, phonons or spin–orbit coupling", "program": "dft", "known_error": "In our tests on 54 crystals with direct gaps over 1.2 eV, it missed the refractive index measured below the gap by 3% on average, while Abbe numbers were about a quarter too high, and absorption near the edge was often only half the measured."}, "notes": ["Local fields would lower the index and the absorption most for light polarised perpendicular to its layers. In our tests on four layered semiconductors, that index less the one within the layers was 0.2 to 0.6 too high, so a large birefringence may be half the real one, and a small one many times too small or of the wrong sign.", "The onsets share the error of HSE06's gap. In our tests on 31 oxides and halides of Zn, Cd, Ga, In, Ge, Sn or Sb, HSE06's gap was nearly always narrower than the measured one, by 0.55 eV on average.", "The remaining notes are on the crystal's structure and ground state.", "The gap of a halide in r²SCAN+rVV10 is typically 25 to 35% too narrow, by our tests."], "values": {"refractive_index_at_long_wavelengths": 2.16, "electronic_permittivity": 4.65, "refractive_index_at_589_nm": 2.26, "refractive_index_at_589_nm_by_polarisation": {"across c": 2.27, "along c": 2.26}, "birefringence_at_long_wavelengths": 0.008, "birefringence_at_589_nm": 0.013, "abbe_number": 14, "onset_of_direct_absorption_at_1_per_μm_eV": 3.23, "onset_above_band_gap_eV": 0.53, "onset_of_direct_absorption_at_10_per_μm_eV": 4.0, "direct_absorption_at_589_nm_per_μm": 0, "efficiency_of_an_ideal_solar_cell_0.5_μm_thick_by_direct_absorption_percent": 2.0}, "structure": {"cell": {"a": 7.441, "c": 18.257}, "sites": [["In", "3a", 0, 0, 0], ["In", "3a", 0, 0, 0.2746], ["Sn", "3a", 0, 0, 0.4766], ["Br", "9b", 0.0155, 0.4445, 0.039], ["Br", "9b", 0.0831, 0.7504, 0.8666]], "relaxed_in": "r²SCAN+rVV10", "starting_structure": "a calculated one from the Alexandria database"}, "ground_state": {"method": "r²SCAN+rVV10", "program": "dft", "energy_above_hull_meV_per_atom": 30, "magnetic_order": "none"}, "notes_on_the_results": {"notes": ["Every transition is moved up by 0.55 eV, which makes the least direct gap 3.22 eV, as in HSE06. The band gap in HSE06 is 2.69 eV, and without phonons nothing is absorbed between the two.", "The transition across r²SCAN+rVV10's least direct gap, at Γ, is forbidden or nearly so: its Kane energy 2|p|²/m is under 0.01 eV. The first transition at that point whose mean Kane energy is 1 eV or more lies 0.87 eV higher.", "The polarisations' onsets lie close together: their spread, from where one reaches 1 per μm to where all do, is 0.01 eV.", "Up to 10 eV, the mean ε₂, smoothed by 0.1 eV, has 5 peaks, of which the lowest in energy and the most prominent are 0.64 at 3.5 eV, 6.0 at 4.7 eV, 7.4 at 5.2 eV and 4.0 at 8.1 eV.", "Sunlight (AM1.5G) offers 4.1 mA/cm² above the band gap of 2.69 eV, of which a film 500 nm thick on a mirror, with no reflection at its front, absorbs 0.9 by direct transitions. With only the radiative loss of a perfect absorber with that gap, a film's efficiency would be 2.0%. With so indirect a gap a real film also absorbs with a phonon's help, as silicon does, and could be far more efficient."]}, "run_times": {"this_property": ["HSE06 single point with band energies (9 atoms, 3×3×3 k-mesh, bands at 4 k-points): 25 s on 16 vCPUs (AMD EPYC).", "r²SCAN+rVV10 single point with independent-particle optics (9 atoms, 4×4×4 k-mesh, 92 bands, k·p interpolation between the k-points): 49 s on 4 vCPUs (Intel Xeon).", "r²SCAN+rVV10 single point with independent-particle optics (9 atoms, 4×4×4 k-mesh, 1 k-point for the optics, 22 empty bands): 45 s on 4 vCPUs (Intel Xeon).", "Together these used 13 vCPU-minutes."]}}